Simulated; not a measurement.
{"step": "MoOI3* → MoI3* + O*", "face": "Mo(110)", "about": "Part of a network of reactions for the thermal atomic layer deposition of Mo on itself. The slab was cut from the crystal at rev-vdW-DF2's lattice (a = 3.149 Å), and is 6.7 Å thick, with its lowest 50% of atoms held. In rev-vdW-DF2's tests of this slab with Cl, CO and an adatom, a finer k-mesh than the energies' moved an energy of adsorption by up to 0.03 eV (1.5%), a wider cell (where the site was the same) by 0.02 eV (0.8%), and more held layers by 0.02 eV (0.9%), where the percentages are of those energies' mean size. ", "method": "Plane-wave PAW DFT in our DFT code. rev-vdW-DF2 made the structures and vibrations, from starts that learned potentials proposed, and r²SCAN+rVV10, optB88-vdW and RPBE are single points on those structures. optB88-vdW is close kin to rev-vdW-DF2, so their agreement shows little, and RPBE has no dispersion, so it binds large fragments too weakly. A star marks what is adsorbed. Each fragment is alone in its cell on a clean face, where a film that grows is crowded and rough. Energies are electronic, with no zero-point energy unless they say so. The slab is Mo64, with its lowest 32 atoms held, in a cell of 1.12 nm² by 22.5 Å, with a dipole correction. Its k-mesh is 2×2 shifted for structures and 3×3 for energies, which are extrapolated from a Gaussian smearing of 0.2 eV. Each energy had a search for lower electronic states. rev-vdW-DF2's also tested for a magnet, and the other methods have spin only where it found one. Wavenumbers are with the slab held still, so by the reduced mass the stretch of a bond to one of its atoms is too low, by up to about half where that atom is much the lighter. Reactants and products are each at their lowest found, and apart, from runs that aren't among those timed here. Atoms count as bonded within 1.22 times the sum of their covalent radii plus 0.1 Å, and hollows of different stacking aren't told apart.", "search": "The learned potential PET-MAD began 18 scans and 40 guesses with the bonds half made, and refined the lowest, which it also tried at 24 other places. Another learned potential climbed from 32 copies of the lowest tops. DFT tried 2 of the lowest paths, and a lower one may exist. Moves between sites and conformers are taken to be faster than the step. One calculator jumped between all these structures, which is the likely cause of any warning on its trajectory's energy.", "known_errors": ["Against 15 barriers of small molecules on Ru, Rh, Ir and NiAl, derived from measurements (three are those of functionals that match molecular beams, one of them RPBE), the mean absolute error was 0.41 eV (46% of the mean size) in rev-vdW-DF2, 0.50 (55%) in r²SCAN+rVV10, 0.35 (39%) in optB88-vdW and 0.16 (18%) in RPBE. On average rev-vdW-DF2 put the 7 from the gas 0.56 eV (77%) too low, the 5 splittings on the surface 0.29 eV (31%) too low and the 3 recombinations 0.28 eV (22%) too high. In rev-vdW-DF2, 29 differences between them of over 0.2 eV (0.87 on average) were 58% off, and 86% had the right sign. So rev-vdW-DF2 missed our pass mark (0.2 eV and 25%, with differences under 50% off and 85% right in sign). RPBE met it. Trends between faces are barely tested. No measured case had a halogen, a precursor or a large ligand, or was on Mo or a silicide.", "In all 26 whole reactions that were checked against tabulated enthalpies (of metal halides, carbonyls and RuO₄), all four methods put the way from the gaseous precursor to the film too far uphill, by a mean 1.6 to 1.9 eV a molecule (47% to 57% of the mean size). Their spread doesn't show this error, and how it's shared among the steps is unknown.", "A random 162 steps were searched again on PET-MAD alone, about three times as hard and from another seed. In rev-vdW-DF2 its top was over 0.1 eV lower (about 14% of a typical barrier) in 24, and that much higher in 11. Only 10 of the lower ones were converged saddles that lead to the products, and those were at most 0.5 eV lower.", "As a test of the program alone, VASP made r²SCAN+rVV10 single points on the same structures for 1099 steps of smaller fragments without spin. Its barriers differed from our DFT code's by a mean 0.004 eV (0.6% of their mean size), and by at most 0.03."], "outcome": "The top is a saddle that was converged on DFT's forces, with a negative curvature along its mode. DFT relaxations from its two sides gave the structures before and after it. Those could stop at 0.05 eV/Å, so either may be a shelf and no true minimum.", "top_above_the_reactants_eV": {"rev-vdW-DF2": 0.07, "r²SCAN+rVV10": 0.06, "optB88-vdW": 0.07, "RPBE": 0.02, "range": "0.05 eV, of values near zero (0.01 eV without RPBE)"}, "reaction_energy_eV": {"rev-vdW-DF2": -0.43, "r²SCAN+rVV10": -0.45, "optB88-vdW": -0.42, "RPBE": -0.52, "range": "0.10 eV, 22% of their mean size (0.03 eV without RPBE)", "signs": "agree"}, "rates": {"about": "By transition-state theory, at kT/h over the highest in free energy of the top and the two sides, with no tunnelling, diffusion or count of equivalent paths. Where two fragments meet, a constant is per site, and is to be multiplied by both coverages. The adsorbate's atoms vibrate harmonically on a rigid slab, with imaginary modes and those under 50 cm⁻¹ raised to that, which understates the entropy of what is loosely bound.", "°C": [200, 300, 400], "forward": {"rev-vdW-DF2_zero_point_change_to_the_top_eV": -0.01, "rev-vdW-DF2_prefactor_over_the_top_at_300_°C_per_s": "3.0e+12", "log10_rate_constant_per_s": {"rev-vdW-DF2": [11.9, 12.0, 12.1], "r²SCAN+rVV10": [11.9, 12.0, 12.1], "optB88-vdW": [11.9, 12.0, 12.1], "RPBE": [12.4, 12.4, 12.4], "range": [0.5, 0.4, 0.3], "range_without_RPBE": [0.0, 0.0, 0.0]}}, "backward": {"rev-vdW-DF2_zero_point_change_to_the_top_eV": -0.01, "rev-vdW-DF2_prefactor_over_the_top_at_300_°C_per_s": "3.1e+12", "log10_rate_constant_per_s": {"rev-vdW-DF2": [7.4, 8.3, 8.9], "r²SCAN+rVV10": [7.2, 8.2, 8.8], "optB88-vdW": [7.5, 8.4, 9.0], "RPBE": [6.9, 7.9, 8.6], "range": [0.6, 0.5, 0.4], "range_without_RPBE": [0.3, 0.2, 0.2]}}}, "in_rev-vdW-DF2": {"apart": {"MoOI3*": "Mo to 4 Mo; I to 3 Mo (×3); O to 3 Mo", "MoI3*": "Mo to 4 Mo; I to 3 Mo (×3)", "O*": "O to 3 Mo"}, "along_the_path": {"before": {"eV_against_the_top_on_the_structures_mesh": -0.05, "parting_Mo1–O5_Å": 2.26, "bonded": "Mo to 4 Mo; I to 3 Mo (×3); O to 3 Mo"}, "top": {"eV_against_the_top_on_the_structures_mesh": 0.0, "parting_Mo1–O5_Å": 2.69, "bonded": "Mo to 4 Mo; I to 3 Mo (×3); O to 3 Mo"}, "after": {"eV_against_the_top_on_the_structures_mesh": -0.51, "parting_Mo1–O5_Å": 3.77, "bonded": "Mo to 4 Mo; I to 3 Mo (×3); O to 3 Mo"}}, "at_the_top": {"bonds_to_the_slab_Å": {"Mo1–Mo(s)": [2.45, 2.49, 2.58, 3.43], "I2–Mo(s)": [2.86, 2.92, 3.04], "I3–Mo(s)": [2.82, 2.91, 2.93], "I4–Mo(s)": [2.91, 2.93, 3.0], "O5–Mo(s)": [2.04, 2.11, 2.14]}, "own_bonds_Å": {"Mo1–I2": 3.13, "Mo1–I3": 3.29, "Mo1–I4": 2.85}, "bader_charge_e": -1.97, "bader_charges_e": {"Mo1": 0.34, "I2": -0.39, "I3": -0.4, "I4": -0.4, "O5": -1.11}, "work_function_eV": {"clean": 4.84, "with_it": 4.1}, "d_band_centre_of_the_bonded_atoms_when_clean_eV": -0.21, "largest_move_of_a_slab_atom_Å": 0.14, "wavenumbers_cm-1": "20i 53 55 58 63 65 96 98 110 118 138 201 249 355 448", "structure_Å": "Mo1 0.00 0.00 1.88; I2 -3.06 -0.25 2.46; I3 2.80 1.66 2.38; I4 0.82 -2.66 2.48; O5 -1.04 2.42 1.33; Mo(s) -0.57 -1.76 0.08; Mo(s) -1.51 0.77 0.05; Mo(s) 2.23 -1.86 0.05; Mo(s) 1.36 0.75 -0.01; Mo(s) -3.25 -1.84 0.02; Mo(s) -4.23 0.79 0.07; Mo(s) 3.02 3.35 0.02; Mo(s) 4.11 0.71 0.07; Mo(s) 0.40 -4.37 0.05; Mo(s) -2.43 3.38 0.06; Mo(s) 0.32 3.32 0.11"}}, "notes": ["Past the top further bonds part, to give MoI2* + I* + O*, so the path doesn't end at the equation's products, and any backward rate follows only from detailed balance."], "doubts": ["Some of these results are doubtful; see the notes after them."], "notes_on_the_results": {"doubts": ["MoI3* is 0.79 eV higher in rev-vdW-DF2 in the lowest pose found with no bond past the usual limit."]}, "run_times": ["a search for a fragment's poses with the learned potential PET-MAD (69 atoms): 426 s on 16 vCPUs (AMD EPYC).", "a search for a step's saddles with the learned potential PET-MAD (69 atoms): 887 s on 16 vCPUs (AMD EPYC).", "rev-vdW-DF2 search for a saddle and its ends in our DFT code, with the learned potential PET-MAD choosing the steps, 2 runs (69 atoms): 463 to 823 s each on 16 vCPUs (AMD EPYC).", "rev-vdW-DF2 relaxation of a slab in our DFT code (64 atoms): 29 s on 16 vCPUs (AMD EPYC).", "rev-vdW-DF2 single point on a slab in our DFT code, with a search for lower electronic states, 3 runs (64 to 69 atoms): 19 to 384 s each on 16 vCPUs (AMD EPYC).", "r²SCAN+rVV10 single point on a slab in our DFT code, with a search for lower electronic states, 2 runs (64 to 69 atoms): 123 to 193 s each on 16 vCPUs (AMD EPYC).", "optB88-vdW single point on a slab in our DFT code, with a search for lower electronic states, 2 runs (64 to 69 atoms): 37 to 99 s each on 16 vCPUs (AMD EPYC).", "RPBE single point on a slab in our DFT code, with a search for lower electronic states, 2 runs (64 to 69 atoms): 32 to 60 s each on 16 vCPUs (AMD EPYC).", "searches for saddles and their ends with a learned potential, and not DFT (69 atoms): 17 s on one shared H100.", "rev-vdW-DF2 force constants of an adsorbate by finite differences in our DFT code (69 atoms): 625 s on 16 vCPUs (AMD EPYC)."]}